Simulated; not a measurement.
{"formula": "Sr3Ti2O7", "space_group": "I4/mmm", "property": "phonon spectrum", "method": {"name": "harmonic phonons by finite displacements in r²SCAN", "program": "The DFT code for the forces and phonopy 4.13 for the interpolation, with our own scripts for the force constants and sums", "known_error": "In our tests of r²SCAN on insulators without moments, the highest optical frequency at Γ, without any longitudinal shift, was typically 1.3% from the measured one (91 crystals) and the entropy at 298 K 1.2% (62), with nine in ten within about 6 and 4%, but one soft polar mode was 30% too low."}, "notes": ["The force constants are from frozen waves at 10 distinct wavevectors, on a superlattice that is at least 11 Å across.", "The LO–TO splitting is from Born charges and ε∞ found by perturbation theory with r²SCAN.", "The optical frequencies at Γ are without the shift of the longitudinal modes.", "The sums over the modes are given whether or not the crystal survives to each temperature, and leave out anharmonicity and thermal expansion.", "An instability between the calculated wavevectors could be missed, as could a weak one to a uniform strain.", "The Debye temperature is that of a Debye spectrum with the same mean frequency, and can lie far from the usual one, which rests on the sound waves.", "The dispersion's lines are in the reciprocal axes of the conventional cell, and run from Γ up to the wave that doubles the primitive cell. At ζ = 0 the longitudinal modes have their shift for that direction.", "Wavevectors q are in the reciprocal axes of the conventional cell.", "The remaining notes are on the crystal's structure and ground state.", "The gap in r²SCAN is typically 20 to 30% too narrow, by our tests."], "values": {"has_imaginary_modes": false, "highest_frequency_cm-1": 824, "optical_frequencies_at_gamma_cm-1": [85, 85, 94, 94, 114, 114, 166, 166, 166, 173, 173, 175, 175, 180, 194, 237, 237, 241, 263, 263, 290, 299, 299, 306, 308, 494, 498, 526, 526, 541, 541, 626, 689], "highest_longitudinal_frequency_at_gamma_cm-1": 743, "frequencies_at_zone_boundary_cm-1": {"q = (0, 0, 1)": [50, 50, 66, 66, 105, 106, 106, 114, 114, 121, 161, 161, 172, 172, 176, 176, 182, 195, 243, 243, 253, 253, 259, 290, 304, 304, 308, 470, 506, 526, 526, 541, 541, 613, 670, 726], "q = (1/2, 1/2, 0)": [75, 94, 96, 110, 116, 118, 122, 123, 127, 139, 154, 158, 166, 170, 215, 227, 244, 272, 354, 382, 388, 422, 428, 432, 455, 456, 458, 459, 480, 481, 483, 487, 507, 519, 813, 824], "q = (1/2, 0, 1/2)": [91, 103, 104, 110, 111, 120, 125, 142, 143, 147, 148, 170, 180, 212, 213, 233, 255, 268, 289, 295, 306, 316, 339, 342, 397, 432, 444, 478, 482, 486, 505, 507, 529, 548, 762, 777]}, "dispersion_cm-1": {"(ζ, 0, 0)": {"ζ = 0": [0, 0, 0, 85, 85, 94, 104, 114, 166, 167, 167, 170, 173, 173, 175, 180, 194, 236, 237, 241, 263, 263, 290, 299, 299, 306, 308, 465, 494, 498, 526, 526, 541, 626, 689, 743], "ζ = 1/2": [92, 103, 103, 111, 111, 120, 124, 142, 143, 148, 148, 178, 180, 199, 213, 233, 255, 282, 287, 296, 306, 307, 339, 342, 399, 432, 447, 466, 486, 498, 498, 507, 528, 548, 762, 777], "ζ = 1": [50, 50, 66, 66, 105, 106, 106, 114, 114, 121, 161, 161, 172, 172, 176, 176, 182, 195, 243, 243, 253, 253, 259, 290, 304, 304, 308, 470, 506, 526, 526, 541, 541, 613, 670, 726]}, "(ζ, ζ, 0)": {"ζ = 0": [0, 0, 0, 85, 85, 94, 104, 114, 166, 167, 167, 170, 173, 173, 175, 180, 194, 236, 237, 241, 263, 263, 290, 299, 299, 306, 308, 465, 494, 498, 526, 526, 541, 626, 689, 743], "ζ = 1/4": [90, 92, 98, 115, 118, 118, 121, 135, 165, 166, 174, 178, 189, 194, 222, 226, 237, 252, 303, 324, 340, 345, 346, 351, 365, 400, 418, 459, 483, 500, 506, 523, 537, 539, 790, 790], "ζ = 1/2": [75, 94, 96, 110, 116, 118, 122, 123, 127, 139, 154, 158, 166, 170, 215, 227, 244, 272, 354, 382, 388, 422, 428, 432, 455, 456, 458, 459, 480, 481, 483, 487, 507, 519, 813, 824]}, "(0, 0, ζ)": {"ζ = 0": [0, 0, 0, 85, 85, 94, 94, 114, 114, 166, 167, 167, 173, 173, 175, 175, 180, 214, 237, 237, 241, 263, 263, 290, 299, 299, 308, 479, 494, 526, 526, 541, 541, 626, 659, 728], "ζ = 1/2": [32, 32, 59, 76, 76, 101, 101, 114, 114, 151, 164, 164, 173, 173, 176, 176, 186, 199, 239, 239, 252, 258, 258, 290, 302, 302, 308, 474, 501, 526, 526, 541, 541, 619, 665, 727], "ζ = 1": [50, 50, 66, 66, 105, 106, 106, 114, 114, 121, 161, 161, 172, 172, 176, 176, 182, 195, 243, 243, 253, 253, 259, 290, 304, 304, 308, 470, 506, 526, 526, 541, 541, 613, 670, 726]}}, "density_of_states": {"bin_width_cm-1": 50, "percent_of_modes": [0, 6, 18, 14, 11, 7, 7, 6, 6, 8, 11, 1, 0, 0, 1, 4, 1]}, "mean_frequency_cm-1": 308, "mean_frequency_by_element_cm-1": {"Sr": 134, "Ti": 310, "O": 382}, "debye_temperature_of_the_mean_frequency_K": 591, "widest_gap_cm-1": 33, "branch_groups": [{"branches": 34, "range_cm-1": [0, 626], "kinetic_energy_percent": {"O": 56, "Sr": 26, "Ti": 17}}, {"branches": 2, "range_cm-1": [659, 824], "kinetic_energy_percent": {"O": 94}}], "zero_point_energy_meV_per_atom": 57.3, "vibrational_free_energy_meV_per_atom": {"50 K": 57, "100 K": 55, "200 K": 44, "298 K": 25, "600 K": -71, "1000 K": -256}, "vibrational_entropy_J_per_K_mol_atoms": {"50 K": 1.4, "100 K": 5.8, "200 K": 15.0, "298 K": 22.4, "600 K": 37.9, "1000 K": 50.2}, "isochoric_heat_capacity_J_per_K_mol_atoms": {"50 K": 3.6, "100 K": 9.6, "200 K": 16.8, "298 K": 20.3, "600 K": 23.5, "1000 K": 24.4}, "isochoric_specific_heat_at_298_K_J_per_g_K": 0.517, "mean_on_site_force_constant_N_per_m": {"Sr": 112, "Ti": 330, "O": 168}, "rms_displacement_along_one_axis_at_298_K_Å": {"Sr": 0.08, "Ti": 0.064, "O": 0.088}, "rms_displacement_along_one_axis_at_0_K_Å": {"Sr": 0.04, "Ti": 0.039, "O": 0.06}, "rms_displacement_by_axis_at_298_K_Å": {"Sr": {"c": 0.071, "perpendicular to c": 0.084}, "Ti": {"c": 0.07, "perpendicular to c": 0.061}, "O": {"c": 0.084, "perpendicular to c": 0.089}}}, "structure": {"cell": {"a": 3.902, "c": 20.343}, "sites": [["Sr", "2a", 0, 0, 0], ["Sr", "4e", 0, 0, 0.1843], ["Ti", "4e", 0, 0, 0.4024], ["O", "2b", 0, 0, 0.5], ["O", "4e", 0, 0, 0.3064], ["O", "8g", 0, 0.5, 0.0961]], "relaxed_in": "r²SCAN", "starting_structure": "a measured one from the Crystallography Open Database"}, "ground_state": {"method": "r²SCAN", "program": "dft", "energy_above_hull_meV_per_atom": 0, "magnetic_order": "none"}, "notes_on_the_results": {"notes": ["The zone's boundary is listed only where a wave doubles the cell. The softest mode there has 62% of its kinetic energy on Sr and 29% on Ti, and moves the atoms mostly perpendicular to c. Sr moves furthest."]}, "run_times": {"this_property": ["r²SCAN single point (12 atoms, 256 k-points): 17 s on 4 vCPUs (AMD EPYC).", "r²SCAN single point, 75 runs: from 13 s (12 atoms, 256 k-points) to 1.8 min (48 atoms, 64 k-points) on 16 vCPUs, summing to 60 min.", "r²SCAN DFPT permittivity and Born charges with their ground state (12 atoms, 100 k-points, further k-points of its own for the field's response): 11 s on 16 vCPUs (AMD EPYC).", "phonopy, phonon spectrum and thermal properties from given force constants (12 atoms): 5 s on 4 vCPUs (AMD EPYC).", "phonopy, phonon density of states from given force constants (12 atoms): 3 s on 4 vCPUs (AMD EPYC).", "phonopy, phonon dispersion from given force constants (12 atoms): 2 s on 4 vCPUs (AMD EPYC).", "Together these used 16 vCPU-hours."]}}